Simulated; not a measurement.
{"formula": "YZr2Ru", "space_group": "Immm", "property": "plasma frequency and Fermi velocity", "method": {"name": "r²SCAN", "program": "The DFT code and BoltzTraP2 26.3.1", "known_error": "In our tests on 28 metals, its plasma frequencies missed the measured ones by 13% in the median and were mostly too high, most of all in the magnets Fe and FeSn, at 1.7 and 2.6 times the measured."}, "notes": ["BoltzTraP2 interpolated the bands from 408 irreducible k-points. The sums over the Fermi surface are at 300 K, without spin–orbit coupling. The plasma frequency is Drude's, unscreened. All electrons are taken to have one mean free path λ, which isn't calculated. Correlations that make electrons heavier are left out."], "values": {"plasma_frequency_eV": 3.97, "rms_fermi_velocity_1e5_m_per_s": 4.54, "resistivity_times_mean_free_path_1e-16_ohm_m2": 15.1, "lowest_plasma_frequency_eV": 3.81, "highest_plasma_frequency_eV": 4.18, "resistivity_times_mean_free_path_along_best_axis_1e-16_ohm_m2": 13.8, "resistivity_times_mean_free_path_along_worst_axis_1e-16_ohm_m2": 16.0}, "structure": {"cell": {"a": 3.376, "b": 5.109, "c": 10.265}, "sites": [["Y", "2a", 0, 0, 0], ["Zr", "4j", 0.5, 0, 0.2935], ["Ru", "2c", 0.5, 0.5, 0]], "relaxed_in": "r²SCAN", "starting_structure": "a calculated one from the Alexandria database"}, "ground_state": {"method": "r²SCAN", "program": "dft", "energy_above_hull_meV_per_atom": 75, "magnetic_order": "none"}, "notes_on_the_results": {"notes": ["The plasma frequency is 4.18 eV along a, 3.92 along c and 3.81 along b, with a root mean square of 3.97. On their own k-mesh, these sums have 0.65 states per eV and atom at the Fermi level.", "The resistivity times λ is 13.8 × 10⁻¹⁶ Ω m² along a, 15.6 along c and 16.0 along b, with a harmonic mean of 15.1."]}, "run_times": {"this_property": ["r²SCAN single point with band energies, 3 runs (4 atoms, 480 k-points): from 11 s (bands at 159 k-points) to 19 s (bands at 408 k-points) on 4 vCPUs (AMD EPYC), summing to 43 s.", "BoltzTraP2, band interpolation and Boltzmann transport, 2 runs (4 atoms, 4 bands): 4 s (159 irreducible k-points) and 5 s (408 irreducible k-points) on 4 vCPUs (AMD EPYC).", "Together these used 3.5 vCPU-minutes."]}}